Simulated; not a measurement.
{"material": "amorphous Si₇₈B₂₂ oxynitride with 12% N", "family": "silicate glasses and oxynitrides", "design": {"base": "Si", "second": "B", "second_percent": 22, "third": null, "third_percent": 0, "fourth": null, "fourth_percent": 0, "nitrogen": 12}, "nominal_atomic_percent": {"B": 7.91, "N": 7.69, "O": 56.38, "Si": 28.03}, "method": "One cell of this glass, which learned potentials quenched from the melt and DFT then relaxed. One cell's values scatter about the glass's. Springs kept the hot anions from pairing. So fast a quench leaves more disorder than a real glass has, and the composition may really crystallise or unmix. VASP then calculated the cells in r²SCAN+rVV10 at one k-point, without spin. A cell counts as relaxed if no force is over 0.15 eV/Å. A learned potential proposes how the ions follow a strain or a field, and directions in which it slides are pinned. That can leave one cell's modulus a fifth too high. The moduli are Voigt's averages, an upper bound. Neighbours are counted within 1.32 times the cation's usual distance to its three nearest anions, and their means are over the cations. The mean bond length averages each kind of bond's median. The formation energy is from the elements' crystals and molecules, whose runs had their own cutoff and k-meshes, with no correction. The electrons' responses are plain r²SCAN's. The spectrum is of independent electrons on a finer mesh, with the empty bands raised by HSE06's shift. Tauc's line is fitted where α is 30,000 to 200,000 per cm, and no gap is given where it ends well below the cells' lowest transitions. The index is at 633 nm, from ε∞ in a finite field, with that spectrum's dispersion.", "check_against_measurements": {"summary": "Against measurements on dense films and bulk glasses of oxides and oxynitrides, this method's mean error, and its root-mean-square error in a change, were: density 1% low and 5% (45 cases); Young's modulus 18% low and 21% (29 cases); index 1% high and 3% (34 cases); dielectric constant κ 3% low and 37% (76 cases); Tauc gap 13% low and 23% (31 cases, and 1 with no value). Over amorphous materials of all sorts, they were 1% high and 2% for 50 bond lengths, and 1% high and 13% for 53 coordination numbers. No formation energy or thermal conductivity was compared.", "properties": {"density": {"bar": "met", "least_change_taken_as_resolved": "12%"}, "Young's modulus": {"bar": "missed, with an error in a change of 21% (23% among films), against a bar of 11% and 64% for predicting no change", "least_change_taken_as_resolved": "26%"}, "refractive index": {"bar": "missed, with an error in a change of 4.1% among films, against a bar of 3.5% and 19% for predicting no change", "least_change_taken_as_resolved": "7%"}, "dielectric constant κ": {"bar": "missed, with an error in a change of 37% (45% among films), against a bar of 15% and 90% for predicting no change", "least_change_taken_as_resolved": "57%"}, "Tauc gap": {"bar": "missed, with an error in a change of 23%, against a bar of 9% and 39% for predicting no change", "least_change_taken_as_resolved": "26%"}, "mean bond length": {"bar": "missed, with an error in a change of 2.7% among films, against a bar of 2% and 22% for predicting no change", "least_change_taken_as_resolved": "4%"}, "mean coordination number": {"bar": "missed, with an error in a change of 13% (15% among films), against a bar of 10% and 69% for predicting no change", "least_change_taken_as_resolved": "17%"}}}, "caution": "Some of these results are doubtful; see the notes after them.", "atoms_in_the_cell": {"B": 8, "N": 8, "O": 58, "Si": 29}, "density_g_per_cm3": 2.201, "youngs_modulus_gpa": 73.881, "mean_coordination": 3.784, "mean_bond_length_angstrom": 1.596, "formation_energy_ev_per_atom": -2.615, "static_dielectric_constant": 3.956, "refractive_index": 1.512, "tauc_gap_ev": 6.333, "bulk_modulus_gpa": 45.913, "shear_modulus_gpa": 29.989, "electronic_dielectric_constant": 2.256, "hse06_gap_between_levels_at_gamma_ev": 5.252, "failures": [], "structure_from_the_learned_potential": {"cubic_cell_side_angstrom": 11.383, "positions_angstrom": {"B": [[4.215, 6.096, 2.432], [6.687, 3.234, 0.282], [1.741, 4.437, 0.688], [1.474, 0.226, 7.409], [6.006, 1.497, 10.4], [3.571, 1.331, 10.577], [9.572, 8.406, 4.69], [6.227, 0.558, 3.607]], "N": [[6.797, 2.754, 10.275], [0.894, 0.981, 1.584], [1.24, 1.5, 6.771], [8.999, 4.253, 8.973], [2.221, 1.897, 10.338], [1.696, 4.711, 10.637], [2.586, 3.329, 1.214], [5.386, 9.615, 0.621]], "O": [[10.909, 2.948, 4.594], [4.487, 5.144, 1.568], [3.533, 0.866, 0.521], [8.357, 2.692, 5.12], [3.088, 9.455, 9.741], [3.691, 2.438, 5.88], [4.336, 8.016, 4.713], [10.126, 0.665, 5.498], [6.556, 0.547, 11.193], [0.354, 9.796, 2.649], [9.695, 1.381, 2.998], [10.072, 2.578, 0.764], [9.849, 4.682, 2.455], [2.703, 3.371, 8.163], [6.418, 9.191, 3.568], [10.929, 8.42, 4.799], [10.617, 4.416, 6.735], [4.228, 3.074, 3.291], [2.44, 6.513, 5.84], [7.453, 0.047, 4.017], [5.908, 3.665, 5.178], [6.331, 7.878, 9.016], [0.231, 3.374, 9.005], [1.909, 8.099, 3.747], [11.1, 7.192, 2.485], [10.904, 6.132, 9.34], [1.453, 9.847, 0.313], [1.282, 7.553, 10.489], [6.618, 6.64, 4.163], [0.208, 11.03, 7.608], [1.635, 3.965, 5.801], [5.94, 6.908, 11.329], [9.03, 9.272, 3.782], [6.5, 5.203, 9.296], [2.281, 8.509, 7.461], [0.961, 5.118, 1.597], [2.692, 11.099, 7.699], [7.793, 5.203, 6.029], [6.549, 7.639, 6.495], [0.164, 5.41, 4.26], [8.393, 6.736, 10.12], [7.061, 3.177, 7.505], [1.881, 6.054, 8.377], [4.968, 7.325, 2.296], [5.478, 2.988, 0.909], [3.368, 5.958, 3.464], [7.709, 3.829, 0.996], [9.874, 5.064, 0.02], [3.416, 7.828, 0.39], [5.489, 1.153, 4.576], [10.332, 11.151, 0.912], [7.778, 10.346, 1.634], [8.873, 7.48, 5.391], [5.772, 0.416, 2.334], [4.724, 1.412, 9.859], [4.308, 6.831, 7.667], [9.963, 1.995, 7.665], [4.745, 9.405, 7.631]], "Si": [[10.955, 0.987, 6.857], [2.136, 1.745, 0.717], [5.019, 8.08, 0.63], [2.34, 2.803, 6.669], [6.307, 10.877, 1.04], [7.764, 10.057, 3.21], [4.789, 2.586, 4.723], [9.517, 5.587, 9.929], [2.96, 7.164, 4.486], [7.313, 3.795, 8.998], [5.634, 7.854, 3.764], [2.717, 6.953, 7.362], [7.474, 6.702, 5.556], [9.673, 1.907, 4.536], [7.315, 3.64, 5.956], [3.214, 9.645, 8.147], [9.327, 3.995, 1.068], [6.778, 6.664, 9.966], [10.296, 3.537, 8.091], [11.211, 5.574, 2.671], [0.366, 8.385, 3.402], [1.083, 6.119, 9.788], [0.116, 4.228, 5.371], [0.488, 10.666, 1.301], [10.518, 1.264, 1.591], [1.778, 3.319, 9.511], [5.485, 7.955, 7.665], [4.195, 3.54, 1.754], [2.322, 8.699, 10.946]]}}, "structure_relaxed_by_dft": {"cubic_cell_side_angstrom": 11.356, "positions_angstrom": {"B": [[4.211, 6.07, 2.43], [6.669, 3.222, 0.278], [1.74, 4.43, 0.688], [1.455, 0.223, 7.405], [5.98, 1.486, 10.366], [3.553, 1.308, 10.535], [9.577, 8.387, 4.689], [6.248, 0.575, 3.607]], "N": [[6.772, 2.743, 10.249], [0.886, 0.979, 1.572], [1.221, 1.495, 6.761], [8.969, 4.247, 8.955], [2.206, 1.884, 10.308], [1.686, 4.698, 10.611], [2.579, 3.317, 1.208], [5.352, 9.594, 0.678]], "O": [[10.876, 2.941, 4.583], [4.466, 5.132, 1.545], [3.518, 0.843, 0.515], [8.319, 2.683, 5.088], [3.12, 9.407, 9.722], [3.674, 2.401, 5.862], [4.336, 7.975, 4.723], [10.093, 0.652, 5.471], [6.53, 0.538, 11.162], [0.356, 9.79, 2.64], [9.663, 1.387, 2.972], [10.052, 2.585, 0.747], [9.823, 4.68, 2.454], [2.7, 3.357, 8.139], [6.415, 9.175, 3.583], [10.938, 8.41, 4.799], [10.59, 4.413, 6.722], [4.223, 3.062, 3.283], [2.398, 6.503, 5.818], [7.474, 0.055, 4.014], [5.873, 3.685, 5.18], [6.268, 7.868, 9.019], [0.224, 3.369, 8.981], [1.928, 8.082, 3.704], [11.068, 7.191, 2.474], [10.873, 6.131, 9.305], [1.453, 9.828, 0.299], [1.284, 7.536, 10.463], [6.623, 6.617, 4.155], [0.183, 10.993, 7.588], [1.634, 3.954, 5.778], [5.938, 6.887, 11.329], [9.03, 9.246, 3.775], [6.472, 5.191, 9.272], [2.267, 8.495, 7.446], [0.968, 5.114, 1.603], [2.673, 11.083, 7.719], [7.796, 5.18, 6.021], [6.553, 7.608, 6.497], [0.158, 5.416, 4.255], [8.361, 6.731, 10.082], [7.043, 3.153, 7.486], [1.874, 6.027, 8.354], [4.966, 7.301, 2.307], [5.47, 2.966, 0.916], [3.371, 5.926, 3.467], [7.691, 3.834, 0.983], [9.854, 5.078, 0.02], [3.408, 7.79, 0.41], [5.515, 1.172, 4.579], [10.3, 11.127, 0.887], [7.767, 10.318, 1.631], [8.873, 7.459, 5.381], [5.789, 0.441, 2.334], [4.703, 1.392, 9.813], [4.289, 6.812, 7.627], [9.918, 1.991, 7.637], [4.731, 9.392, 7.576]], "Si": [[10.91, 0.977, 6.836], [2.132, 1.737, 0.713], [5.011, 8.054, 0.657], [2.33, 2.79, 6.65], [6.293, 10.855, 1.044], [7.765, 10.03, 3.209], [4.776, 2.586, 4.718], [9.488, 5.589, 9.897], [2.953, 7.141, 4.473], [7.286, 3.782, 8.976], [5.634, 7.834, 3.771], [2.694, 6.934, 7.338], [7.479, 6.679, 5.55], [9.638, 1.899, 4.515], [7.291, 3.629, 5.941], [3.211, 9.626, 8.127], [9.305, 4.003, 1.063], [6.747, 6.651, 9.949], [10.259, 3.53, 8.072], [11.185, 5.573, 2.664], [0.378, 8.377, 3.388], [1.074, 6.104, 9.762], [0.113, 4.226, 5.356], [0.483, 10.644, 1.284], [10.49, 1.266, 1.571], [1.771, 3.31, 9.484], [5.466, 7.939, 7.639], [4.185, 3.526, 1.745], [2.331, 8.671, 10.926]]}}, "notes_on_the_results": {"known_limit": "Over the 6 cells of amorphous Si₇₈B₂₂ oxynitride with 12% N, 3 of the 49 B atoms have only two neighbours. The learned potential's fast quench often leaves such atoms, so boron's coordination here, and the properties that depend on it, needn't be a real glass's."}, "run_times": ["melt and quench on the learned potential PET-MAD-S 1.6 (with VASP's single points, to correct its pressure), 6 runs (100 to 103 atoms): 5,930 to 8,132 s each on 4 vCPUs (AMD EPYC).", "r²SCAN+rVV10 relaxation in VASP, 6 runs (100 to 103 atoms): 277 to 643 s each on 16 vCPUs (AMD EPYC, Intel Xeon).", "r²SCAN response to a field in VASP, 4 runs (100 to 103 atoms): 939 to 1,726 s each on 16 vCPUs (AMD EPYC, Intel Xeon).", "r²SCAN response to a field in VASP (again, by damped steps, as the Born charges had missed their sum rule) (100 atoms): 1,096 s on 16 vCPUs (Intel Xeon).", "r²SCAN+rVV10 force constants in VASP, 4 runs (100 to 103 atoms): 443 to 1,444 s each on 16 vCPUs (AMD EPYC, Intel Xeon).", "r²SCAN+rVV10 elastic constants in VASP, 6 runs (100 to 103 atoms): 627 to 1,060 s each on 16 vCPUs (AMD EPYC, Intel Xeon).", "HSE06 levels in VASP, 4 runs (100 to 103 atoms): 96 to 189 s each on 16 vCPUs (AMD EPYC).", "r²SCAN optical spectrum in VASP, 4 runs (100 to 103 atoms): 392 to 732 s each on 16 vCPUs (AMD EPYC)."]}